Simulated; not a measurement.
{"formula": "CrPt8Zn2", "space_group": "C2/m", "property": "magnetic ground state among collinear orders", "method": {"name": "r²SCAN", "program": "dft", "known_error": "On metals of V to Ni other than oxides and halides in our tests, it told rightly whether a magnet has a net moment or is an antiferromagnet in 82 of 96, made strong magnets' net moments 14% too large on average, and gave moments to 13 of 22 that have no magnetic order. Its competing phases and elements may have used any of our builds. Put on one zero, their energies agreed within 0.13 meV per atom in nine of ten, but about one magnetic run in fifty ended in another state."}, "notes": ["The moments are spins alone, and a site's is that within a sphere whose radius is about 0.4 of its atom's shortest bond.", "A label such as Pt2 counts that element's sites, in the structure's order.", "The values with spin–orbit coupling rest on a further run, with no atom moved and the spins started along c. All the others leave it out.", "r²SCAN puts the magnetic metals Cr, Fe and Co too low in energy beside many of their compounds, so one that has been made can seem unstable, most of all where that element is among its competing phases.", "Plain r²SCAN's moments in the antiferromagnetic metals that we tested were about right where the measured ones are large, but 1 to 2 μB too high where those are about 2 μB or less. Plain r²SCAN also gives moments, small or large, to many metals that have no magnetic order."], "caution": "Some of these results are doubtful; see the notes after them.", "structure": {"cell": {"a": 13.984, "b": 3.933, "c": 6.188, "beta": 106.57}, "sites": [["Cr", "2a", 0, 0, 0], ["Pt", "4i", 0.0957, 0, 0.4503], ["Pt", "4i", 0.1802, 0, 0.9206], ["Pt", "4i", 0.3605, 0, 0.8082], ["Pt", "4i", 0.4528, 0, 0.2745], ["Zn", "4i", 0.2749, 0, 0.3582]], "relaxed_in": "r²SCAN", "starting_structure": "a calculated one from the Alexandria database"}, "values": {"magnetic_order": "antiferromagnetic", "kind_of_order_is_decided_in_this_method": true, "net_moment_μB_per_formula_unit": 0.0, "site_moments_μB": {"Cr": [3.16, -3.16], "Pt2": [0.03, -0.03]}, "with_spin_orbit": {"sizes_of_spin_moments_μB": {"Cr": 3.14}}, "without_it_on_the_same_k_points": {"sizes_of_spin_moments_μB": {"Cr": 3.16}}, "list_of_orders": [{"order": "the ground state's order (spins opposed in all of the Cr–Cr pairs at 3.94 Å, none at 6.18 Å and half at 7.26 Å)", "energy_meV_per_magnetic_atom": -40}, {"order": "spins opposed in all of the Cr–Cr pairs at 3.94 Å, all at 6.18 Å and half at 7.26 Å", "energy_meV_per_magnetic_atom": -38}, {"order": "spins opposed in none of the Cr–Cr pairs at 3.94 Å, all at 6.18 Å and none at 7.26 Å", "energy_meV_per_magnetic_atom": -34}, {"order": "spins opposed in none of the Cr–Cr pairs at 3.94 Å, none at 6.18 Å and all at 7.26 Å", "energy_meV_per_magnetic_atom": -27}, {"order": "parallel spins", "energy_meV_per_magnetic_atom": 0}]}, "ground_state": {"method": "r²SCAN", "program": "dft", "energy_above_hull_meV_per_atom": 51}, "notes_on_the_results": {"notes": ["By their coarse meshes of k-points, the list's energies can be several meV off.", "Spins are opposed in all of the Cr–Cr pairs at 3.93 Å. The spins form alternating (110) layers, 3.8 Å apart.", "This is the lowest state found from six collinear starts. The list's distances and energies, per Cr, are from rougher runs with fewer k-points, on the structure relaxed from parallel spins. With the two compared states relaxed and with the full k-points, this state lies 45 meV per Cr below parallel spins. The list leaves out further states, from −27 up."]}}